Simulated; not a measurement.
{"formula": "MnPdTiSe4", "space_group": "Cm", "property": "phonon spectrum", "method": {"name": "harmonic phonons by finite displacements in r²SCAN", "program": "The DFT code for the forces and phonopy 4.13 for the dynamical matrices, with our own scripts for the force constants, their interpolation and the sums", "known_error": "In our tests on crystals that r²SCAN makes magnetic metals, the highest optical frequency at Γ, without any longitudinal shift, was typically 4% from the measured one and at worst 19% (12 crystals), but it gave a stable ferromagnet (hcp Co) a large imaginary mode in two programs. Those tests had phonopy's usual interpolation, and not this one, which hasn't been tested against measurement. It's least sure for the softest sound waves, which it can make too stiff or too soft, and so for the displacements, above all in layers, chains or molecules."}, "notes": ["The force constants are from frozen waves at 6 distinct wavevectors, on a superlattice that is at least 7 Å across.", "The electrons are smeared by 0.15 eV, which weakens any anomaly that comes from the Fermi surface.", "On a superlattice under 10 Å across the displacements may be off by 5% or more, since it has few of the long waves on which they rest.", "The sums over the modes are given whether or not the crystal survives to each temperature, and leave out anharmonicity, thermal expansion, the electrons' part and the spins' part.", "The forces are those of its calculated ferrimagnetic order at 0 K.", "The k-points can move a metal's low modes far: in our tests a denser mesh raised one by half in one metal, and made a large imaginary one real in another.", "An instability that the Fermi surface causes between the calculated wavevectors could be missed, as could a weak one to a uniform strain.", "The Debye temperature is that of a Debye spectrum with the same mean frequency, and can lie far from the usual one, which rests on the sound waves.", "Wavevectors q are in the reciprocal axes of the conventional cell.", "The remaining notes are on the crystal's structure and ground state.", "Without a U, r²SCAN can turn an insulating sulfide or selenide with moments into a metal, as r²SCAN did GaV₄S₈ in our tests, though most such metals had no gap in HSE06 either.", "r²SCAN can give a metal moments that are too large, or that the real one lacks, and can choose the wrong order."], "structure": {"cell": {"a": 13.586, "b": 3.652, "c": 6.368, "beta": 116.58}, "sites": [["Mn", "2a", 0, 0, 0], ["Pd", "2a", 0.249, 0, 0.2982], ["Ti", "2a", 0.7408, 0, 0.6876], ["Se", "2a", 0.1069, 0, 0.4636], ["Se", "2a", 0.3529, 0, 0.0149], ["Se", "2a", 0.628, 0, 0.9711], ["Se", "2a", 0.882, 0, 0.5544]], "relaxed_in": "r²SCAN", "starting_structure": "a calculated one from the Open Quantum Materials Database"}, "values": {"has_imaginary_modes": false, "highest_frequency_cm-1": 299, "optical_frequencies_at_gamma_cm-1": [70, 82, 87, 96, 110, 118, 131, 143, 147, 153, 163, 167, 181, 191, 192, 204, 254, 299], "frequencies_at_zone_boundary_cm-1": {"q = (1, 0, 0)": [35, 52, 57, 58, 76, 78, 87, 106, 110, 121, 140, 149, 150, 168, 170, 180, 187, 189, 196, 260, 294], "q = (0, 0, 1/2)": [36, 49, 54, 57, 79, 81, 107, 110, 115, 127, 146, 148, 154, 165, 168, 176, 186, 189, 193, 263, 289], "q = (1, 0, 1/2)": [44, 46, 63, 64, 80, 81, 97, 106, 112, 131, 140, 150, 152, 159, 163, 184, 187, 190, 200, 253, 289], "q = (1/2, 1/2, 0)": [58, 68, 87, 89, 101, 111, 113, 126, 129, 131, 145, 153, 160, 167, 170, 178, 189, 193, 211, 252, 277], "q = (1/2, 1/2, 1/2)": [58, 68, 82, 89, 101, 102, 105, 119, 129, 132, 134, 155, 164, 172, 175, 180, 187, 198, 211, 255, 280]}, "dispersion_cm-1": {"(ζ, 0, 0)": {"ζ = 0": [0, 0, 0, 70, 82, 87, 96, 110, 118, 131, 143, 147, 153, 163, 167, 181, 191, 192, 204, 254, 299], "ζ = 1/4*": [11, 13, 26, 70, 81, 86, 96, 109, 116, 129, 144, 147, 152, 164, 167, 182, 191, 191, 202, 255, 298], "ζ = 1/2*": [21, 27, 49, 67, 77, 81, 95, 107, 112, 124, 145, 149, 151, 165, 167, 183, 189, 190, 199, 257, 297], "ζ = 3/4*": [30, 40, 62, 65, 71, 78, 90, 108, 110, 120, 143, 149, 150, 167, 169, 181, 188, 189, 197, 259, 295], "ζ = 1": [35, 52, 57, 58, 76, 78, 87, 106, 110, 121, 140, 149, 150, 168, 170, 180, 187, 189, 196, 260, 294]}, "(0, ζ, 0)": {"ζ = 0": [0, 0, 0, 70, 82, 87, 96, 110, 118, 131, 143, 147, 153, 163, 167, 181, 191, 192, 204, 254, 299], "ζ = 1/4*": [38, 45, 72, 81, 101, 104, 106, 122, 128, 130, 136, 144, 159, 166, 171, 179, 180, 196, 224, 241, 285], "ζ = 1/2*": [60, 68, 87, 89, 101, 108, 118, 123, 129, 132, 145, 154, 159, 164, 174, 181, 185, 193, 211, 252, 277], "ζ = 3/4*": [58, 60, 67, 75, 90, 105, 108, 119, 130, 135, 143, 146, 164, 166, 170, 171, 174, 191, 221, 242, 282], "ζ = 1": [35, 52, 57, 58, 76, 78, 87, 106, 110, 121, 140, 149, 150, 168, 170, 180, 187, 189, 196, 260, 294]}, "(0, 0, ζ)": {"ζ = 0": [0, 0, 0, 70, 82, 87, 96, 110, 118, 131, 143, 147, 153, 163, 167, 181, 191, 192, 204, 254, 299], "ζ = 1/8*": [12, 15, 30, 70, 76, 86, 98, 112, 117, 128, 146, 147, 152, 163, 168, 180, 191, 192, 201, 256, 298], "ζ = 1/4*": [24, 29, 56, 66, 67, 84, 101, 114, 117, 125, 147, 148, 152, 164, 170, 177, 190, 192, 196, 259, 294], "ζ = 3/8*": [32, 42, 57, 62, 74, 82, 103, 112, 116, 126, 147, 148, 154, 165, 171, 175, 188, 189, 193, 262, 291], "ζ = 1/2": [36, 49, 54, 57, 79, 81, 107, 110, 115, 127, 146, 148, 154, 165, 168, 176, 186, 189, 193, 263, 289]}}, "density_of_states": {"bin_width_cm-1": 20, "percent_of_modes": [0, 2, 7, 9, 9, 12, 12, 11, 16, 10, 3, 1, 4, 1, 4]}, "mean_frequency_cm-1": 143, "mean_frequency_by_element_cm-1": {"Mn": 144, "Pd": 105, "Ti": 199, "Se": 138}, "debye_temperature_of_the_mean_frequency_K": 274, "widest_gap_cm-1": 14, "branch_groups": [{"branches": 19, "range_cm-1": [0, 226], "kinetic_energy_percent": {"Se": 60, "Pd": 16, "Mn": 16}}, {"branches": 1, "range_cm-1": [238, 263], "kinetic_energy_percent": {"Ti": 65, "Se": 33}}, {"branches": 1, "range_cm-1": [277, 299], "kinetic_energy_percent": {"Ti": 64, "Se": 32}}], "zero_point_energy_meV_per_atom": 26.6, "vibrational_free_energy_meV_per_atom": {"50 K": 26, "100 K": 21, "200 K": -1, "298 K": -35, "600 K": -181, "1000 K": -435}, "vibrational_entropy_J_per_K_mol_atoms": {"50 K": 4.6, "100 K": 13.9, "200 K": 28.1, "298 K": 37.4, "600 K": 54.4, "1000 K": 67.0}, "isochoric_heat_capacity_J_per_K_mol_atoms": {"50 K": 8.9, "100 K": 17.6, "200 K": 22.6, "298 K": 23.8, "600 K": 24.7, "1000 K": 24.8}, "isochoric_specific_heat_at_298_K_J_per_g_K": 0.318, "mean_on_site_force_constant_N_per_m": {"Mn": 74, "Pd": 83, "Ti": 127, "Se": 102}, "rms_displacement_along_one_axis_at_298_K_Å": {"Mn": 0.109, "Pd": 0.112, "Ti": 0.1, "Se": 0.101}, "rms_displacement_along_one_axis_at_0_K_Å": {"Mn": 0.05, "Pd": 0.043, "Ti": 0.048, "Se": 0.044}, "rms_displacement_by_axis_at_298_K_Å": {"Mn": {"a": 0.107, "b": 0.113, "c": 0.113}, "Pd": {"a": 0.117, "b": 0.113, "c": 0.112}, "Ti": {"a": 0.107, "b": 0.098, "c": 0.093}, "Se": {"a": 0.107, "b": 0.099, "c": 0.097}}}, "ground_state": {"method": "r²SCAN", "program": "dft", "energy_above_hull_meV_per_atom": 88, "magnetic_order": "ferrimagnetic"}, "notes_on_the_results": {"notes": ["For the interpolation, each force constant is shared among its pair's periodic images, with weights that fall as the seventh power of their distance, and the shares are then adjusted to meet Born and Huang's conditions of rotational invariance and zero stress. That leaves the modes at the superlattice's own wavevectors as they were calculated.", "The zone's boundary is listed only where a wave doubles the cell. The softest mode there has 53% of its kinetic energy on Se and 36% on Pd, and moves the atoms mostly along b.", "The dispersion's lines are in the reciprocal axes of the conventional cell, and run from Γ up to the wave that doubles the primitive cell. A point with * is interpolated, which is least sure for the lowest branches, and can make a real mode imaginary, or an imaginary one real. On a superlattice under 10 Å across, a low mode with * can be off by half or more, as one was in our test of HfVGe."]}, "run_times": {"this_property": ["r²SCAN single point, 113 runs (spin-polarised): from 31 s (7 atoms, 640 k-points) to 2.6 min (14 atoms, 320 k-points) on 16 vCPUs (AMD EPYC), summing to 2.9 h.", "phonopy, phonon spectrum and thermal properties from given force constants (7 atoms): 3 s on 4 vCPUs (AMD EPYC).", "phonopy, phonon spectrum and thermal properties from given force constants (7 atoms): 1 s on 1 vCPU (Intel Xeon).", "phonopy, phonon density of states from given force constants (7 atoms): 1 s on 1 vCPU (Intel Xeon).", "phonopy, phonon dispersion from given force constants (7 atoms): 1 s on 1 vCPU (Intel Xeon).", "Together these used 46 vCPU-hours."]}}